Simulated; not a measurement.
{"subject": "Segregation of Pt to the coincidence interface of Cu(111) with O-terminated α-quartz SiO2(0001)", "series": ["Guests at the coincidence interface of Cu(111) with O-terminated α-quartz SiO2(0001), in which the guest changes", "Pt at the interfaces of Cu (fcc), in which the other material or the faces that meet changes"], "method": "Plane-wave PAW r²SCAN, at a cutoff of 570 eV, with no spin–orbit coupling, zero-point energy or entropy. The periodic cell has 138 sites and one guest for every 0.66 nm² of the interface, 8.8 Å from its images. Its size is fixed, and its second interface, whose atoms are held, is 14.3 Å away across the Cu. The learned potential PET-MAD proposed forms at the interface from 24 starts. r²SCAN relaxed 7 of those forms, mostly the likeliest to be lowest. The perfect crystal, in a cell of 108 sites, was searched likewise. The starts had the guest both on sites and in holes, and an atom that it replaces goes to the perfect crystal. A guest beside a vacancy wasn't tried, and a large one may lie lower there. Nor was it tried on the sites of the SiO2 or inside that, where it may lie lower. Relaxations ran to 0.015 eV/Å, looser than the program's default, on 6 k-points with a Gaussian smearing of 0.25 eV. Each energy is a single point on 36 k-points, at a smearing of 0.15 eV, with a search for lower electronic states, extrapolated to no smearing. In those the program solves a few k-points and interpolates to the rest, which isn't its default, and the search's trials take a coarser mesh. The other cells' meshes are about as dense. The other methods are such single points on r²SCAN's lowest structures, scaled to their own volume of Cu: PBEsol (510 eV, lengths × 0.9964) and RPBE (510 eV, lengths × 1.0269). Neighbours are an element's atoms up to 1.25 times as far as its nearest. A segregation energy is a form's energy less that of the guest's lowest form in the perfect crystal, so a negative one means that the interface binds it. Whether the guest would dissolve or precipitate isn't tested.", "known_errors": "In our tests on 6 cases at interfaces, twice the area moved the lowest segregation energy by 0.04 eV on average (8% of the mean size, and at most 0.11 eV), and the change in the work of separation by 0.07 eV on average (8% of the mean size, and at most 0.18 eV). Harder searches on other potentials found a form over 0.05 eV lower, in the bulk or at the interface, in none of 20 random cases, and on the faces in 4 of 20. None of those tests had a compound wire or SiO2. ", "lab_check": "Too few measurements could be compared to pass or fail our segregation energies at interfaces. Against the only one, a loosely measured enthalpy at Al's interface with Al₂O₃, r²SCAN bound the guest too weakly, by 57% of the measured size.", "clean_interface": {"method": "r²SCAN", "surface_cells_of_wire_and_partner": [4, 1], "angle_between_their_shortest_lattice_vectors_deg": 0.0, "wire_strain_percent": 0, "partner_principal_strains_percent": [2.8, 2.8], "wire_thickness_A": 14.3, "partner_thickness_A": 10.9, "wire_atoms_in_a_full_layer": 12, "wire_atoms_added_at_the_interface": 3, "wires_outer_layers": [{"atoms": 3, "spacing_from_the_partners_first_layer_A": 0.12}, {"atoms": 12, "spacing_from_the_partners_first_layer_A": 2.1}], "pairs_across_the_interface": {"Cu-O": {"shortest_A": 1.81, "within_2.38_A": {"pairs_per_nm2": 18.1, "mean_A": 1.93}}, "Cu-Si": {"shortest_A": 2.73, "within_2.92_A": {"pairs_per_nm2": 9.0, "mean_A": 2.76}}}, "work_of_separation_J_m2": 4.25, "parted_face": "The faces keep the interface's own arrangement or number of atoms, so they aren't both perfect.", "work_of_adhesion_against_a_perfect_face_J_m2": 3.77, "work_of_parting_one_layer_within_the_wire_J_m2": 3.17, "bonds_that_the_partners_bare_face_formed_A": {"O-O": [1.61, 1.61, 1.61]}, "found_by": "learned potentials' searches over translations and the number of the wire's atoms, with the lowest forms relaxed in r²SCAN. The orientation and termination were chosen, and the interface was kept sharp."}, "in_the_perfect_crystal": [{"form": "in place of Cu", "r²SCAN": {"site_without_the_guest": {"neighbours": "12 Cu at a mean 2.53 Å", "Voronoi_volume_A3": 11.4}, "guest_to_neighbours_A": {"Cu": [2.57, 2.57, 2.57, 2.57, 2.57, 2.58, 2.58, 2.58, 2.58, 2.58, 2.58, 2.58]}, "guest_Voronoi_volume_A3": 12.1, "largest_move_of_the_host_A": 0.05, "guest_Bader_charge_e": -0.74}}], "at_the_interface": [{"form": "in place of Cu, 3.3 Å from the plane", "such_places_per_nm2": 4.52, "r²SCAN": {"site_without_the_guest": {"neighbours": "12 Cu at a mean 2.53 Å", "Voronoi_volume_A3": 11.5}, "guest_to_neighbours_A": {"Cu": [2.52, 2.54, 2.55, 2.56, 2.58, 2.59, 2.59, 2.6, 2.61, 2.61, 2.61, 2.62]}, "guest_Voronoi_volume_A3": 12.1, "largest_move_of_the_host_A": 0.1, "guest_Bader_charge_e": -0.71, "segregation_energy_eV": 0.05}}, {"form": "in place of Cu, 3.3 Å from the plane (the tightest site)", "such_places_per_nm2": 4.52, "r²SCAN": {"site_without_the_guest": {"neighbours": "12 Cu at a mean 2.52 Å", "Voronoi_volume_A3": 11.2}, "guest_to_neighbours_A": {"Cu": [2.5, 2.5, 2.54, 2.54, 2.56, 2.57, 2.57, 2.57, 2.57, 2.61, 2.61, 2.63]}, "guest_Voronoi_volume_A3": 11.9, "largest_move_of_the_host_A": 0.09, "guest_Bader_charge_e": -0.71, "segregation_energy_eV": 0.09}}, {"form": "in place of Cu, 3.3 Å from the plane", "such_places_per_nm2": 4.52, "r²SCAN": {"site_without_the_guest": {"neighbours": "12 Cu at a mean 2.53 Å", "Voronoi_volume_A3": 11.5}, "guest_to_neighbours_A": {"Cu": [2.51, 2.54, 2.54, 2.57, 2.58, 2.6, 2.6, 2.6, 2.6, 2.61, 2.61, 2.62]}, "guest_Voronoi_volume_A3": 12.2, "largest_move_of_the_host_A": 0.1, "guest_Bader_charge_e": -0.71, "segregation_energy_eV": 0.1}}, {"form": "in place of Cu, 3.3 Å from the plane", "such_places_per_nm2": 4.52, "r²SCAN": {"site_without_the_guest": {"neighbours": "12 Cu at a mean 2.52 Å", "Voronoi_volume_A3": 11.3}, "guest_to_neighbours_A": {"Cu": [2.53, 2.54, 2.55, 2.55, 2.56, 2.57, 2.57, 2.57, 2.57, 2.6, 2.6, 2.65]}, "guest_Voronoi_volume_A3": 12.0, "largest_move_of_the_host_A": 0.1, "guest_Bader_charge_e": -0.72, "segregation_energy_eV": 0.16}}, {"form": "in place of Cu, 1.4 Å from the plane", "such_places_per_nm2": 4.52, "r²SCAN": {"site_without_the_guest": {"neighbours": "10 Cu at a mean 2.50 Å and 4 O at a mean 3.39 Å", "Voronoi_volume_A3": 12.8}, "guest_to_neighbours_A": {"Cu": [2.5, 2.51, 2.52, 2.53, 2.53, 2.57, 2.58, 2.58, 2.59, 2.59], "O": [3.17, 3.21, 3.62, 3.64]}, "guest_Voronoi_volume_A3": 13.6, "largest_move_of_the_host_A": 0.1, "guest_Bader_charge_e": -0.68, "segregation_energy_eV": 0.17}}, {"form": "in place of Cu, 1.4 Å from the plane", "such_places_per_nm2": 4.52, "r²SCAN": {"site_without_the_guest": {"neighbours": "10 Cu at a mean 2.50 Å and 4 O at a mean 3.39 Å", "Voronoi_volume_A3": 12.9}, "guest_to_neighbours_A": {"Cu": [2.5, 2.52, 2.52, 2.52, 2.54, 2.57, 2.58, 2.59, 2.59, 2.59], "O": [3.17, 3.22, 3.61, 3.65]}, "guest_Voronoi_volume_A3": 13.6, "largest_move_of_the_host_A": 0.09, "guest_Bader_charge_e": -0.69, "segregation_energy_eV": 0.2}}, {"form": "in place of Cu, 0.7 Å from the plane, towards the SiO2 (the roomiest site)", "such_places_per_nm2": 4.52, "r²SCAN": {"site_without_the_guest": {"neighbours": "2 O at a mean 1.81 Å and 4 Cu at a mean 2.66 Å", "Voronoi_volume_A3": 13.3}, "guest_to_neighbours_A": {"O": [2.01, 2.01], "Cu": [2.42, 2.43, 2.83, 2.84]}, "guest_Voronoi_volume_A3": 14.6, "largest_move_of_the_host_A": 0.2, "guest_Bader_charge_e": 0.26, "segregation_energy_eV": 1.57}}], "lowest_form": {"segregation_energy_eV": {"r²SCAN": 0.05, "PBEsol": 0.05, "RPBE": 0.05}, "agreement": "In r²SCAN, PBEsol and RPBE the value is within 0.05 eV of zero."}, "structure": {"about": "The lowest form at the interface, relaxed in r²SCAN, in Å, from the guest outwards. The interface is normal to z.", "cell": [[7.585, 4.379, 0.0], [-7.585, 4.379, 0.0], [0.928, 1.624, 25.148]], "atoms": "Pt 0.00 0.00 0.00; Cu -1.39 -0.81 1.93; Cu 1.24 2.22 -0.11; Cu 2.54 -0.01 -0.12; Cu 1.28 -2.22 -0.03; Cu -1.29 2.24 -0.02; Cu -0.09 1.43 2.15; Cu 1.19 -0.74 2.17; Cu -2.60 -0.02 -0.10; Cu -1.34 -2.23 -0.09; Cu -0.02 -1.49 -2.14; Cu -1.29 0.74 -2.14; Cu 1.26 0.73 -2.18; Cu 2.43 1.45 1.86; Cu -0.10 -2.93 1.87; Cu -2.63 1.45 1.88; Cu 2.51 -1.47 -2.16; Cu -0.03 2.92 -2.16; Cu -2.55 -1.47 -2.16; Cu 1.18 3.60 1.87; Cu 3.72 -0.79 1.88; O -0.44 1.27 4.11; Cu 3.75 -2.21 -0.10; Cu -3.80 -2.18 -0.03; Cu 3.79 0.73 -2.13; Cu 1.25 -3.66 -2.13; Cu -1.33 3.64 2.12; Cu -1.29 -3.66 -2.16; Cu -3.82 0.72 -2.15; Cu -1.28 -0.74 -4.20; Cu -0.02 1.45 -4.22; O 1.50 -0.58 4.16; Cu 1.25 -0.75 -4.22; Cu -3.87 -0.75 2.13; Cu -2.01 0.37 3.99; Cu 3.06 0.36 3.96; Cu 5.05 0.00 -0.02; Cu -5.06 0.00 -0.02; Cu 2.52 1.45 -4.21; Cu -2.55 1.45 -4.20; Cu -0.01 -2.93 -4.20; O -3.56 -0.58 4.15; Cu 4.96 1.41 2.10; Cu 5.03 -1.46 -2.12; Cu -5.06 -1.46 -2.13; Cu 3.78 -0.74 -4.20; Cu 2.51 -2.93 -4.21; Si -0.64 2.54 5.08; O -1.02 3.81 4.15; Si 1.89 -1.86 5.08; Cu -2.54 -2.93 -4.22; Cu -3.81 -0.74 -4.22; Cu -5.14 1.42 2.10; Si -3.17 -1.85 5.07; Cu -0.02 -0.02 -6.27; O -1.79 -1.49 5.85; O 4.63 1.26 4.09; O 0.74 2.90 5.86; O 0.74 -2.22 6.15; Cu 2.52 -0.02 -6.26; Cu -2.53 -0.02 -6.25; Cu 1.25 2.17 -6.28; Cu -1.27 -2.20 -6.27; Cu -1.28 2.17 -6.29; O -1.79 2.18 6.16; Cu 1.25 -2.21 -6.29; O 3.27 -1.49 5.86; O -5.48 1.26 4.09; Si -0.66 -1.95 6.92; O 3.26 2.16 6.15; Cu 7.54 -0.01 -0.11; Si 1.87 2.43 6.92; Cu 6.30 -0.75 -4.21; Cu -6.33 -0.75 -4.20; Cu -0.01 -4.40 -6.25; Cu 3.78 -2.20 -6.27; Cu -3.80 -2.21 -6.29; O 1.41 1.05 7.60; Si -3.19 2.44 6.93; Cu 5.03 -0.02 -6.27; O -0.48 -0.77 8.00; Cu -5.08 -0.02 -6.27; Cu -7.05 0.36 3.96; Cu 1.26 0.69 -8.29; Cu -0.02 -1.48 -8.35; Cu -1.29 0.68 -8.37; O -3.64 1.05 7.61; Si 0.46 0.33 8.71; Cu -2.52 -1.46 -8.34; Cu 0.01 2.92 -8.34; Cu 2.54 -1.46 -8.34; O 2.06 3.61 8.00; Cu -3.80 0.69 -8.28; Cu -1.27 -3.69 -8.28; Cu 3.77 0.68 -8.37; Cu 1.24 -3.70 -8.37; O 4.57 -0.77 8.01; O -0.49 1.45 9.38; Si -4.59 0.34 8.71; Cu 5.04 -1.48 -8.35; Cu -5.08 -1.48 -8.35; O 1.41 -0.39 9.80; O 6.47 1.04 7.60; Si 5.52 0.34 8.71; Cu -0.07 1.43 -10.26; Cu 1.32 -0.79 -10.33; O -3.64 -0.38 9.80; O 4.57 1.46 9.38; O -1.12 4.00 9.80; Cu -2.53 1.39 -10.35; Cu 2.53 1.39 -10.35; Cu 0.00 -2.99 -10.35; Cu -1.20 -0.71 -10.70; Si 1.89 -1.76 10.50; Si -0.64 2.62 10.50; Cu 2.46 -2.95 -10.26; Cu -2.60 -2.95 -10.26; O -5.54 1.45 9.38; Cu -3.74 -0.79 -10.33; Cu 3.85 -0.71 -10.70; O -1.73 -1.51 11.19; O 0.80 2.87 11.18; Si 4.42 2.62 10.50; O 3.32 -1.51 11.19; O 0.79 -2.24 11.57; O -1.74 2.14 11.57; O 1.14 1.93 -11.72; O -1.39 -2.45 -11.72; O 0.47 -0.55 -12.06; Cu 6.37 -0.79 -10.33; O 3.32 2.14 11.57; Cu -6.26 -0.71 -10.70; Si -0.65 -1.99 12.29; O 3.67 -2.45 -11.72; Si 1.88 2.39 12.29; Si -3.17 2.39 12.29; O -4.58 -0.55 -12.06; O 5.53 -0.55 -12.06"}, "run_times": ["relaxations with the learned potential PET-MAD, which propose the guest's sites, 2 runs (108 to 138 atoms): 122 to 273 s each on 16 vCPUs (AMD EPYC).", "r²SCAN relaxation, 13 runs (108 to 138 atoms): 110 to 1,784 s each on 8 vCPUs (AMD EPYC, Intel Xeon).", "r²SCAN single point, with a search for lower electronic states, in the DFT code, 2 runs (108 atoms): 41 to 45 s each on one H100.", "PBEsol stresses of the perfect crystal, for its lattice, in the DFT code (1 atoms): 4 s on 16 vCPUs (AMD EPYC).", "PBEsol single point, with a search for lower electronic states, in the DFT code, 2 runs (108 to 138 atoms): 469 to 532 s each on 16 vCPUs (AMD EPYC).", "PBEsol single point, with a search for lower electronic states, in the DFT code, 2 runs (108 to 138 atoms): 28 to 32 s each on one H100.", "RPBE stresses of the perfect crystal, for its lattice, in the DFT code (1 atoms): 5 s on 16 vCPUs (AMD EPYC).", "RPBE single point, with a search for lower electronic states, in the DFT code, 2 runs (108 to 138 atoms): 649 to 855 s each on 16 vCPUs (AMD EPYC, Intel Xeon).", "RPBE single point, with a search for lower electronic states, in the DFT code, 2 runs (108 to 138 atoms): 30 to 31 s each on one H100.", "r²SCAN single point, with a search for lower electronic states, in the DFT code, 8 runs (138 atoms): 665 to 1,276 s each on 16 vCPUs (AMD EPYC, Intel Xeon)."]}